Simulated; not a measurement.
{"formula": "Y3AgGa2", "space_group": "P-3m1", "property": "orbital make-up of the electronic states", "method": {"name": "r²SCAN, with Löwdin's projections of the states", "program": "our DFT code", "known_error": "In our tests on 61 crystals, our DFT code and VASP agreed within 0.05 eV on a centre and 1 point on a share nine times in ten, but another choice of orbitals often changes a share by 10 to 60% of itself, and typically moves a centre by 0.1 eV, or by 0.3 for an early metal's d and 0.7 for a metal's p."}, "notes": ["Our DFT code projects the states on free atoms' orbitals, made orthogonal by Löwdin's method, and our own script averages over energy, so counts and shares are approximate.", "A shell's centre is the mean energy of the middle 80% of its filled states, over all its element's atoms, and its marks are the means around their 10% and 90% points. Its count includes its share of the bonds, so a formally empty shell has one too.", "Energies are from the Fermi level, and states are counted down to −12 eV, or −17 for Y 4d, Ga 4s and Ga 4p. A shell may have gaps between its marks, so its centre is a mean and needn't be a level. Weight in a distant band can pull a mark far out, and the centre too.", "Densities of states are of both spins, and are converged to about 5%, except beside narrow peaks and in dips. Those at the Fermi level are averaged over about 0.1 eV, so beside a steep edge they take in its tail.", "The rest of the states lies in shells that aren't named, such as most elements' outer s, or in no orbital, as between the atoms. Most metals' empty p shells aren't projected on, so their neighbours' counts and shares take in part of that weight.", "The d shell of Y is wide enough to take in part of the neighbours' states, so its weight in the filled states and at the Fermi level can be too high."], "values": {"filled_shells": {"Y 4d": {"electrons_per_atom": 2.1, "centre_eV": -2.09, "lower_mark_eV": -5.9, "upper_mark_eV": -0.3}, "Ag 4d": {"electrons_per_atom": 9.7, "centre_eV": -5.21, "lower_mark_eV": -5.4, "upper_mark_eV": -4.8}, "Ga 4s": {"electrons_per_atom": 1.2, "centre_eV": -6.33, "lower_mark_eV": -7.4, "upper_mark_eV": -3.6}, "Ga 4p": {"electrons_per_atom": 2.4, "centre_eV": -1.89, "lower_mark_eV": -4.5, "upper_mark_eV": -0.5}}, "states_at_the_fermi_level_per_eV_per_atom": 0.54, "mean_states_per_eV_per_atom_in_ranges_from_the_fermi_level": {"−1.5 to 0 eV": 0.59, "−0.3 to 0 eV": 0.58, "0 to 0.3 eV": 0.61, "0 to 1.5 eV": 0.78}, "shares_at_the_fermi_level_percent": {"Y 4d": 72, "Ga 4p": 17, "Ag 4d": 3, "Ga 4s": 2, "the rest": 6}, "states_at_the_fermi_level_per_eV_per_atom_of_its_element": {"Y 4d": 0.79, "Ag 4d": 0.089, "Ga 4s": 0.029, "Ga 4p": 0.27}}, "structure": {"cell": {"a": 5.08, "c": 12.474}, "sites": [["Y", "2c", 0, 0, 0.2464], ["Y", "2d", "1/3", "2/3", 0.0797], ["Y", "2d", "1/3", "2/3", 0.5823], ["Ag", "2d", "1/3", "2/3", 0.3253], ["Ga", "1a", 0, 0, 0], ["Ga", "1b", 0, 0, 0.5], ["Ga", "2d", "1/3", "2/3", 0.8257]], "relaxed_in": "r²SCAN", "starting_structure": "a calculated one from the Alexandria database"}, "ground_state": {"method": "r²SCAN", "program": "our DFT code", "energy_above_hull_meV_per_atom": 58, "magnetic_order": "none"}, "notes_on_the_results": {"notes": ["Within 1.5 eV of the Fermi level the density of states, per eV and atom and averaged over about 0.1 eV, is highest (1.22) at +1.20 eV. Within 1.5 eV of the Fermi level it is lowest (0.39) at +0.70 eV."]}, "run_times": {"this_property": ["Our DFT code, r²SCAN single point with density of states (12 atoms, 192 k-points, 1,350-point k-mesh for the density of states): 23 s on 16 vCPUs (AMD EPYC)."]}}